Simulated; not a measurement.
{"formula": "WN2", "space_group": "Fd-3m", "property": "lattice thermal conductivity", "of": {"temperature_K": 300}, "method": {"name": "the phonons' Boltzmann equation with three-phonon, four-phonon and isotope scattering, and wave-like tunnelling between branches, on forces from r²SCAN", "program": "The DFT code, phono3py 4.13 and FourPhonon 1.3, with our own scripts for the force constants", "known_error": "In our tests near 300 K, some in PBEsol, crystals that were too anharmonic for this method or had imaginary modes came out at 0.3 to 4 times the measured value."}, "notes": ["Wavevectors q are in the reciprocal axes of the conventional cell.", "The values leave out spin–orbit coupling."], "caution": "Some of these results are doubtful; see the notes after them.", "structure": {"origin_choice": 2, "cell": {"a": 8.504}, "sites": [["W", "8a", 0.125, 0.125, 0.125], ["N", "16c", 0, 0, 0]], "relaxed_in": "r²SCAN", "starting_structure": "a calculated one from the Materials Project"}, "values": {"conductivity_W_per_m_K": null}, "ground_state": {"method": "r²SCAN", "program": "dft", "energy_above_hull_meV_per_atom": 166, "magnetic_order": "none"}, "notes_on_the_results": {"notes": ["The conductivity isn't settled, since at 300 K the calculated widths of its phonons are on average 23.3% of their frequencies, counting none as over 100%, and we trust this perturbation theory only up to 8%. Without four-phonon scattering, whose calculated rates are unsure once they are so high, the mean width would be 11.9%. The fitted force constants give no imaginary phonon.", "The solution itself came to 1.54 W/(m K), as a mean over directions. That and the figures below may be far off, and count as no values. In our tests, crystals that were too anharmonic mostly came out at 0.4 to 0.9 times their measured conductivities, but CuI at 4 times. The force constants were fitted to the forces in 78 randomly displaced supercells, with Born charges found by perturbation theory with r²SCAN.", "The heat capacity is 1.20 MJ/(m³ K). In displacements as large as classical thermal motion's, the cubic forces are 14% of the harmonic ones. The strongest bonds set that figure, which says little of a loosely held atom. Over all the modes, most of which carry little heat, the phonons' widths are on average 23.3% of their frequencies, and would be 11.9% without four-phonon scattering. Four-phonon collisions make 49% of the scattering of those that carry the heat.", "Half of the heat is carried by phonons below 152 cm⁻¹, and nine tenths below 333, in a spectrum that reaches 1244 and whose widest gap runs from 386 to 668. Half is carried by free paths of over 0.87 nm, in modes that hold 17% of the heat capacity. Half is carried by phonons that are faster than 4.5 km/s, and half by those that live longer than 0.17 ps. These medians follow whichever modes still carry the heat, so more scattering can raise them.", "By frequency, in steps of 100 cm⁻¹ from zero, the shares of the heat are 41, 21, 24, 5, 0, 0, 0 and 6%, with 1% above 800. By branch, counted from the lowest at each wavevector, the first 6 carry 11, 27, 7, 6, 8 and 11%, and the other 12 together 31%.", "These are the 8 modes with the largest shares of the heat on this mesh of 2,197 wavevectors, each with its number of equivalent wavevectors, its frequency, speed and lifetime, and their joint share: branch 1 at q = (8/13, 4/13, 2/13), ×48, 36 cm⁻¹, 4.8 km/s, 0.64 ps, 1.0%; branch 2 at q = (7/13, 5/13, 1/13), ×48, 64 cm⁻¹, 4.0 km/s, 0.72 ps, 0.8%; branch 1 at q = (9/13, 3/13, 1/13), ×48, 38 cm⁻¹, 5.3 km/s, 0.41 ps, 0.8%; branch 2 at q = (9/13, 3/13, 1/13), ×48, 61 cm⁻¹, 4.4 km/s, 0.61 ps, 0.8%; branch 2 at q = (4/13, 2/13, 0), ×24, 32 cm⁻¹, 3.0 km/s, 2.4 ps, 0.8%; branch 2 at q = (7/13, 7/13, 1/13), ×24, 80 cm⁻¹, 3.5 km/s, 1.8 ps, 0.7%; branch 1 at q = (7/13, 3/13, 1/13), ×48, 37 cm⁻¹, 4.7 km/s, 0.48 ps, 0.7%; branch 1 at q = (11/13, 3/13, 1/13), ×48, 39 cm⁻¹, 5.6 km/s, 0.33 ps, 0.7%. The modes nearest Γ also stand for the longer waves that the mesh misses, so their shares, and those of the lowest frequencies, depend on the mesh. The four-phonon rates are sampled at random, so the lifetime and share of a mode that is scattered mostly that way can be far off.", "It would be 150% higher without four-phonon scattering, the same with one isotope of each element, and 5% lower by relaxation times, which treat every collision as resisting the flow. The rise without four-phonon scattering is more than those collisions' share suggests, partly since it rests on modes with little other scattering, which are sampled coarsely. Tunnelling between modes gives 37% of it, or 0.57 W/(m K), which is left out of the shares of the heat above. In grains of 100 nm, whose walls scatter every phonon, it is 1.53 W/(m K), or 99% as much. That includes 0.57 W/(m K) of tunnelling, which was calculated again with the walls' scattering added to the modes' widths. Of the heat in those grains, tunnelling aside, half is carried below 153 cm⁻¹ and nine tenths below 334, and the lowest three branches carry 44%. Tunnelling isn't calculated again for the mean values without four-phonon scattering and with one isotope of each element, but is held at 0.57 W/(m K).", "By the fitted force constants, the lowest optical mode at Γ is 53 cm⁻¹, with 100% of its kinetic energy on N; and the lowest mode of the waves that double the cell, at L, is 11 cm⁻¹, moving the atoms mostly across the wavevector, with 80% of its kinetic energy on W and 20% on N. Under 40 cm⁻¹ the fit can be off by tens of cm⁻¹, and can hide a weak instability. A mode can be low because its atoms are heavy, so these shares needn't show which atom is held most loosely.", "At 300 K its phonons are strongly damped. Heat then also shifts their frequencies, which is left out, and can change the value by a third or more. The widths and the four-phonon share may be too high, and the conductivity too low, since the crystal has stiff bonds, with phonons up to 1244 cm⁻¹, and where such bonds swing, as in a molecular ion, this method can overstate four-phonon scattering.", "A separate calculation of its harmonic spectrum, by frozen waves, found no imaginary mode at its own wavevectors.", "The remaining notes are on the crystal's structure and ground state.", "The crystal's relaxation began in space group Pna2_1 with 12 atoms in the primitive cell, and ended within 0.03 Å of the higher symmetry of space group Fd-3m.", "Another structure of this formula, one from the Materials Project in space group P6_3/mmc, lies 59 meV per atom below the crystal.", "At its size, the gap in r²SCAN is typically 20 to 40% too narrow, by our tests, and can be under half the real one."]}, "run_times": {"this_property": ["Drawing of randomly displaced supercells: 1 s on 4 vCPUs (AMD EPYC).", "r²SCAN single point, 78 runs: from 6 s (18 atoms, 12 k-points) to 22 s (30 atoms, 9 k-points) on 4 vCPUs (AMD EPYC), summing to 18 min.", "r²SCAN single point, 4 runs: from 7 s (18 atoms, 36 k-points) to 15 s (30 atoms, 3×3×3 k-mesh) on 16 vCPUs (AMD EPYC), summing to 39 s.", "r²SCAN DFPT permittivity and Born charges with their ground state (6 atoms, 5×5×5 k-mesh, 8×8×8 k-mesh for the density and further k-points of its own for the field's response): 56 s on 4 vCPUs (AMD EPYC).", "phono3py and FourPhonon, phonon Boltzmann transport with three-phonon scattering and randomly sampled four-phonon processes, after a fit of force constants to given forces (6 atoms, 2,197 three-phonon q-points): 67 s on 16 vCPUs (AMD EPYC).", "Together these used 1.8 vCPU-hours."]}}